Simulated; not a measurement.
{"formula": "BaSrCu2Se2F2", "space_group": "P4mm", "property": "Bader charges", "method": {"name": "r²SCAN, with Bader's analysis of the density", "program": "our DFT code", "known_error": "In our tests on over 100 crystals, our DFT code's and VASP's mean charges of an element differed by 0.01 e in the median, and by about 0.3 e at most, in perchlorates, where our DFT code's match a calculation with all the electrons."}, "notes": ["A Bader charge is not an oxidation state: in a salt it's usually smaller, and in an alloy it also counts how the atoms share the space.", "Our own script averages the atoms' charges, and gives any maximum of the density on a bond between two like atoms of a non-metal or metalloid to those atoms.", "The remaining notes are on the crystal's structure and ground state.", "r²SCAN puts Cu's and Ag's filled d levels too high, so such a compound's gap is typically 0.6 to 1.1 eV too narrow, and can close."], "structure": {"cell": {"a": 4.134, "c": 9.022}, "sites": [["Ba", "1a", 0, 0, 0], ["Sr", "1b", 0.5, 0.5, 0.3323], ["Cu", "2c", 0.5, 0, 0.659], ["Se", "1a", 0, 0, 0.501], ["Se", "1b", 0.5, 0.5, 0.8199], ["F", "2c", 0.5, 0, 0.1803]], "relaxed_in": "r²SCAN", "starting_structure": "a calculated one from the Open Quantum Materials Database"}, "values": {"mean_charges_e": {"Ba": 1.55, "Sr": 1.63, "Cu": 0.34, "Se": -1.07, "F": -0.86}, "mean_basin_volumes_Å3": {"Ba": 23.8, "Sr": 17.3, "Cu": 14.0, "Se": 28.2, "F": 14.3}}, "ground_state": {"method": "r²SCAN", "program": "our DFT code", "energy_above_hull_meV_per_atom": 6, "magnetic_order": "none"}, "run_times": {"this_property": ["Our DFT code, r²SCAN single point with Bader charges (8 atoms, 256 k-points): 25 s on 4 vCPUs (AMD EPYC)."]}}